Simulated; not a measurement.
{"formula": "La2O2(CN2)", "space_group": "P-3m1", "property": "large polarons", "method": {"name": "r²SCAN, by Fröhlich's model and Feynman's solution of it, from the band masses, the Born charges and the vibrations at Γ", "program": "dft", "known_error": "In our tests on six simple semiconductors and halides, the electrons' coupling lay within 20% of the value that follows from measurements in five (listed by Devreese, arXiv:cond-mat/0004497) and was half of it in CuCl (whose measured phonon we took from memory), and holes, edges of d or f bands and compounds of Pb, Bi or Po weren't tested."}, "notes": ["Masses are in electron masses, at the polar phonons' energy from each band edge, and α is the Fröhlich coupling. The model leaves out short-range forces, which can trap a carrier whatever its α.", "Here k is in the reciprocal vectors of the cell that is given.", "The remaining notes are on the crystal's structure and ground state.", "The gap in r²SCAN is typically 20 to 30% too narrow, by our tests."], "values": {"electron_frohlich_coupling": 3.62, "electron_polaron_binding_meV": 232, "electron_polaron_mass_m_e": null, "hole_frohlich_coupling": null, "hole_polaron_binding_meV": null, "hole_polaron_mass_m_e": null, "mean_longitudinal_polar_phonon_meV": 60}, "structure": {"cell": {"a": 3.999, "c": 8.404}, "sites": [["La", "2d", "1/3", "2/3", 0.3173], ["C", "1a", 0, 0, 0], ["O", "2d", "1/3", "2/3", 0.6034], ["N", "2c", 0, 0, 0.1462]], "relaxed_in": "r²SCAN", "starting_structure": "a calculated one, made by putting other elements into a structure from the Materials Project or the Crystallography Open Database and relaxing it with the learned potential PET-OMat"}, "ground_state": {"method": "r²SCAN", "program": "dft", "energy_above_hull_meV_per_atom": 0, "magnetic_order": "none"}, "notes_on_the_results": {"notes": ["ε∞ is 3.96 and ε₀ is 13.1, and 1/ε∞ − 1/ε₀, as a mean over directions, is 0.178. The longitudinal polar modes that screen most lie between 32 and 66 meV.", "Electrons, at K: the conductivity mass is 1.8, and α uses ⟨√m⟩² = 1.9. Summed over the polar modes, α is 3.62, and with a mean phonon of 61 meV the length √(ħ/2mω) is 5.8 Å. The polaron is bound by 232 meV, and its mass is 5.4. With the band's anisotropy, the coupling adds to the polaron's mass, to first order, as α = 4.66 would in a round band. By direction and band, the masses run from about 1.1 to 13 or more, so one mass stands for them only roughly. So heavy a carrier, with so short a length, may really be a small polaron, which this model doesn't describe. The band is no ellipsoid, and by a rough estimate its warping could change the polaron's mass by over a fifth. So the polaron's mass counts as no value. Another valley at Γ, 0.13 eV further from the gap, is left out.", "Holes, at a point near k = (0.11, 0.05, 0.07): the conductivity mass is 2.8, and α uses ⟨√m⟩² = 6.0. Summed over the polar modes, α is 7.04, and with a mean phonon of 59 meV the length √(ħ/2mω) is 3.3 Å. The polaron is bound by 481 meV, and its mass is 84. With the band's anisotropy, the coupling adds to the polaron's mass, to first order, as α = 10.25 would in a round band. By direction and band, the masses run from about 1.4 to 32 or more, so one mass stands for them only roughly. The polaron's binding and mass are unsure, since so strongly coupled a carrier may well trap itself and hop, which a large polaron's model doesn't describe. None of these numbers for the holes counts as a value, since in some directions their band turns back short of the energy at which its mass is fitted, so that the fitted masses jump from one direction to the next, and since in r²SCAN another valley at M, or a flat stretch of the band, lies within 0.05 eV of their edge, and the model leaves that out.", "Each band within 0.12 eV of an edge is calculated out to 0.4 Å⁻¹ from it, and interpolated smoothly between the calculated directions. The conductivity mass is from the carriers' mean squared speed in those bands, by Boltzmann's weights. Their kT is set to two fifths of the phonons' energy, so that a parabolic band's current would be carried at that energy.", "For the coupling and the range of masses, a band is taken as a parabola in each direction, which understates α and the polaron's mass where it flattens further out. Where it doesn't reach the phonons' energy, the parabola is fitted where it comes nearest to that, and is rough. In the coupling, a split-off band counts by its Boltzmann factor at 300 K, or is left out if it's over 0.04 eV away and flat in some direction. A polaron's mass is the conductivity mass times the factor that Feynman's whole solution gives for the ellipsoid that best fits its band."]}, "run_times": {"this_property": ["r²SCAN DFPT Γ-point phonons, permittivity and Born charges with their ground state (7 atoms, 108 k-points, further k-points of its own for the field's response): 12 s on 16 vCPUs (AMD EPYC).", "r²SCAN single point with band energies, 6 runs (7 atoms, 108 k-points): from 5 s (bands at 3 k-points) to 7 s (bands at 70 k-points) on 4 vCPUs (AMD EPYC), summing to 34 s.", "r²SCAN single point with band energies (7 atoms, 108 k-points, bands at 393 k-points): 8 s on 16 vCPUs (AMD EPYC).", "Together these used 7.6 vCPU-minutes."]}}